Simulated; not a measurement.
{"formula": "Au2TlP", "space_group": "I-42d", "property": "relaxed structure and formation energy", "method": {"name": "r²SCAN+rVV10", "program": "our DFT code"}, "notes": ["A learned potential took the relaxation's first steps, and DFT finished it. No distortion of lower symmetry was looked for, except any that an order of spins or orbitals brings, so the crystal may be unstable against one.", "The values with spin–orbit coupling rest on a further run, with no atom moved. All the others leave it out. In our tests on six compounds, our DFT code and VASP differed by 0.01 eV per atom on average in the coupling's effect on the formation energy.", "The hull is built from a list of measured and predicted phases of these elements, in the same method. Most of those were relaxed by a learned potential and then loosely by DFT, which in a few left the potential's cell as it was.", "In our tests the cohesive energies of 22 transition metals missed by 0.4 eV per atom on average, and a compound carries its elements' errors in proportion.", "Without spin–orbit coupling, which lowers free atoms of Tl, Pb, Bi and Po, the cohesive energy is too high.", "The formation energy is relative to fcc Au, hcp Tl and black P (measured enthalpies usually start from red P or else from white P, which lies higher).", "Our list of phases has no other structure of this formula, so none was compared.", "Its two gaps alone don't show whether spin–orbit coupling has inverted the bands.", "Without spin–orbit coupling, a narrow gap in r²SCAN+rVV10 of a compound of Sb, Te, Hg or Tl can be too wide as well as too narrow.", "With spin–orbit coupling a gap in r²SCAN+rVV10 is usually too narrow, unless the bands are inverted, so it needn't be nearer the real one than the gap without."], "caution": "Some of these results are doubtful; see the notes after them.", "structure": {"cell": {"a": 5.285, "c": 14.491}, "sites": [["Au", "8d", 0.3745, 0.25, 0.125], ["Tl", "4a", 0, 0, 0], ["P", "4b", 0, 0, 0.5]], "relaxed_in": "r²SCAN+rVV10", "before_relaxation": {"source": "a calculated one from the Alexandria database", "space_group": "I-42d", "cell": {"a": 5.531, "c": 14.439}, "sites": [["Au", "8d", 0.3869, 0.25, 0.125], ["Tl", "4a", 0, 0, 0], ["P", "4b", 0, 0, 0.5]]}}, "values": {"formation_energy_eV_per_atom": -0.009, "energy_above_hull_meV_per_atom": 110, "cohesive_energy_eV_per_atom": 3.39, "band_gap_eV": 0.4, "gap_is_direct": false, "least_direct_gap_eV": 0.78, "density_g_per_cm3": 10.33, "volume_Å3_per_atom": 25.3, "magnetic_order": "none", "formation_energy_with_spin_orbit_eV_per_atom": 0.01, "band_gap_with_spin_orbit_eV": 0.17, "least_direct_gap_with_spin_orbit_eV": 0.56, "dimensions_of_bonding": 3, "is_polar": false, "nearest_neighbours_Å": {"Au–P": 2.34, "Au–Tl": 2.99}, "neighbours": {"Au": "2 P at 2.34 Å (147° apart), 2 Au at 2.96 Å and 2 Tl at 2.99 Å", "Tl": "4 Au at 2.99 Å [tetrahedron, angles 105 to 112°]", "P": "4 Au at 2.34 Å"}, "lowest_mixture_of_other_formulas": [{"formula": "Au2TlP2", "space_group": "Cmcm", "share_of_atoms": 0.625, "formation_energy_eV_per_atom": -0.176, "structure_is_from": "our own calculations"}, {"formula": "AuTl", "space_group": "P2_1/m", "share_of_atoms": 0.25, "formation_energy_eV_per_atom": -0.039, "structure_is_from": "OQMD"}, {"formula": "Au", "share_of_atoms": 0.125}], "energy_above_that_mixture_meV_per_atom": 110}, "notes_on_the_results": {"notes": ["With a gap as narrow as this crystal's, r²SCAN+rVV10 can put the wrong valley lowest, as it does in Ge.", "No moments survive from a start with parallel spins.", "The band gap is indirect, from a point near k = (0.42, 0, 0.75) to a point near k = (0.36, 0.36, 0.6). The least direct gap lies at a point near k = (0.34, 0.34, 0.51). Here k is in the reciprocal axes of the conventional cell."], "on_the_method": {"known_error": "On compounds with a large volume per atom in our tests, it missed measured formation enthalpies by 0.06 eV per atom and volumes by 1.7% on average. Its competing phases and elements may have used any of our builds. Put on one zero, their energies agreed within 0.13 meV per atom in nine of ten, but about one magnetic run in fifty ended in another state."}}, "run_times": {"relaxation_and_ground_state": ["The learned potential PET-MAD, first guess at the structure, which DFT may not use (8 atoms): 8 s on 4 vCPUs (AMD EPYC).", "Our DFT code, r²SCAN+rVV10 single point, 4 runs (8 atoms): from 10 s (75 k-points) to 20 s (75 k-points, spin-polarised) on 4 vCPUs (Intel Xeon), summing to 63 s.", "Our DFT code, r²SCAN+rVV10 relaxation (8 atoms, 100 k-points, 6 steps): 31 s on 4 vCPUs (Intel Xeon).", "Our DFT code, r²SCAN+rVV10 single point with band energies, 3 runs (8 atoms, 147 k-points): from 17 s (bands at 48 k-points) to 26 s (bands at 67 k-points) on 4 vCPUs, summing to 64 s.", "Our DFT code, r²SCAN+rVV10+SOC single point with band energies, 2 runs (8 atoms, 75 k-points): 13 s (with a search for the band edges over many further k-points) and 15 s (bands at 13 k-points) on 16 vCPUs (Intel Xeon).", "Together these used 19 vCPU-minutes."]}}